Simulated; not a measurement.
{"formula": "CsDy2Ag3Te5", "space_group": "Cmcm", "property": "effective masses", "method": {"name": "r²SCAN+rVV10 without spin–orbit coupling or phonons, as the bare bands' conductivity masses, averaged over each edge's carriers at 300 K", "program": "Our DFT code and BoltzTraP2 26.3.1", "known_error": "We have no test with 4f electrons in the core, and in our tests against HSE06 with spin–orbit coupling, r²SCAN's mean masses were 8% off for the electrons of 12 semiconductors and 13% off for the holes of nine, which were mostly too light."}, "notes": ["A carrier's mass is the harmonic mean over directions.", "The distance to the next band is the least at one k-point, among the states within 0.1 eV of the edge.", "Spin–orbit coupling on its heavy atoms can change the masses markedly.", "Real 4f levels, which are left out, can lie within the gap, and then take the place of a band edge.", "Coordinates of k are in the reciprocal axes of the conventional cell.", "The remaining notes are on the crystal's structure and ground state.", "Dy is calculated as trivalent, with its 4f electrons held in the core, so their moment and levels are left out. Its PAW file is pslibrary's, regenerated with an added f projector that was set by agreement with VASP.", "r²SCAN+rVV10 puts Cu's and Ag's filled d levels too high, so such a compound's gap is typically 0.6 to 1.1 eV too narrow, and can close.", "With spin–orbit coupling a gap in r²SCAN+rVV10 is usually too narrow, so it needn't be nearer the real one than the gap without.", "The ground state's values with spin–orbit coupling are our DFT code's without it, plus the changes that VASP finds in r²SCAN, since our DFT code can't add it with our PAW files that hold 4f electrons in the core."], "caution": "The crystal's structure or ground state is in some doubt; see the notes after the results.", "structure": {"cell": {"a": 4.521, "b": 16.207, "c": 18.476}, "sites": [["Cs", "4c", 0, 0.0567, 0.25], ["Ag", "4c", 0, 0.3405, 0.25], ["Ag", "8f", 0, 0.4179, 0.5334], ["Dy", "8f", 0, 0.1925, 0.5943], ["Te", "4c", 0, 0.7432, 0.25], ["Te", "8f", 0, 0.1765, 0.0715], ["Te", "8f", 0, 0.4356, 0.1193]], "relaxed_in": "r²SCAN+rVV10", "starting_structure": "a measured one from the Crystallography Open Database"}, "values": {"electron_mass_mₑ": 0.56, "electron_masses_by_direction_mₑ": {"along a": 0.24, "along c": 1.5, "along b": 2.1}, "electron_density_of_states_mass_mₑ": 0.78, "effective_density_of_conduction_states_at_300_K_per_cm3": 1.7e+19, "conduction_bottom_at": "zone-boundary point k = (0, 1, 0)", "distance_to_the_next_conduction_band_eV": 0.0, "hole_mass_mₑ": 0.38, "hole_masses_by_direction_mₑ": {"along a": 0.18, "along c": 0.61, "along b": 1.4}, "hole_density_of_states_mass_mₑ": 0.49, "effective_density_of_valence_states_at_300_K_per_cm3": 8.6e+18, "valence_top_at": "Γ", "distance_to_the_next_valence_band_eV": 0.08}, "ground_state": {"method": "r²SCAN+rVV10", "program": "our DFT code", "energy_above_hull_meV_per_atom": 0, "magnetic_order_without_4f_moments": "none"}, "notes_on_the_results": {"notes": ["The remaining notes are on the crystal's structure and ground state.", "The ground state's band edges weren't searched for again with spin–orbit coupling, so its gap with that may be too wide."]}, "run_times": {"this_property": ["Our DFT code, r²SCAN+rVV10 single point with band energies, 6 runs (22 atoms, 20 k-points): from 17 s (bands at 28 k-points) to 81 s (bands at 320 k-points) on 16 vCPUs (AMD EPYC), summing to 6.2 min.", "BoltzTraP2, band interpolation and Boltzmann transport (22 atoms, 9 bands, 643 irreducible k-points): 8 s on 4 vCPUs (AMD EPYC).", "Together these used 1.7 vCPU-hours."]}}